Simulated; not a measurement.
{"formula": "PrRu4P12", "space_group": "Im-3", "property": "relaxed structure and ground state", "method": {"name": "SCAN", "program": "VASP 6.6.1", "in_general": "The crystal is relaxed with density functional theory in VASP, a plane-wave PAW code, using SCAN, a meta-GGA functional, with spin. DFT starts from a learned potential's guess (PET-MAD or PET-OMat) where that lies near the starting structure, and from the starting structure too where the guess goes far. A few collinear magnetic orders are tried wherever a moment survives, and the relaxation keeps the starting symmetry unless such an order lowers it. All this is at 0 K, for perfectly ordered crystals, without zero-point energy, spin–orbit coupling, a Hubbard U or long-range dispersion forces. VASP gives the energies, forces and stresses, and our own optimiser moves the atoms and the cell, with the stress corrected for the finite cutoff.", "caveats": ["Holding 4f in the core can leave false steps in formation energy against La and Lu, which keep it in the valence. We haven't measured them in SCAN. A frozen 4f shell overstates the lanthanides' contraction. In our r²SCAN tests against measured cells, insulators' volumes were typically 2% too large with Pr or Nd and 1 to 2% too small with Dy to Tm, against 0.5% too large with Y, La or Lu.", "Our PAW files hold the 4f electrons of Pr in the core, as those of a trivalent ion, so its 4f moments and levels are left out unless a method treats that shell by name."]}, "notes": ["Pr is calculated as trivalent, with its 4f electrons held in the core, so their moment and levels are left out.", "Holding 4f in the core can leave false steps in formation energy against La and Lu, which keep it in the valence. We haven't measured them in SCAN. A frozen 4f shell overstates the lanthanides' contraction. In our r²SCAN tests against measured cells, insulators' volumes were typically 2% too large with Pr or Nd and 1 to 2% too small with Dy to Tm, against 0.5% too large with Y, La or Lu."], "values": {"volume_Å3_per_atom": 15.32, "density_g_per_cm3": 5.84, "formation_energy_eV_per_atom": -0.738, "band_gap_eV": 0.0, "magnetic_order_without_4f_moments": "none"}, "structure": {"cell": {"a": 8.047}, "sites": [["Pr", "2a", 0, 0, 0], ["Ru", "8c", 0.25, 0.25, 0.25], ["P", "24g", 0, 0.1435, 0.3587]], "relaxed_in": "SCAN", "starting_structure": "a calculated one from the Materials Project", "before_relaxation": {"space_group": "Im-3", "cell": {"a": 8.072}, "sites": [["Pr", "2a", 0, 0, 0], ["Ru", "8c", 0.25, 0.25, 0.25], ["P", "24g", 0, 0.1434, 0.3584]]}}, "notes_on_the_results": {"notes": ["Relaxed PrRu₄P₁₂: space group Im-3, 17 atoms in the primitive cell, 15.32 Å³ per atom, 5.84 g/cm³", "Neighbours: Pr has 12 P at 3.11 Å and 8 Ru at 3.48 Å. Ru has 6 P at 2.36 Å and 2 Pr at 3.48 Å [RuP₆ octahedron, angles 82 to 98°]. P has 2 P at 2.27 and 2.31 Å, 2 Ru at 2.36 Å and 1 Pr at 3.11 Å.", "Formation energy: −0.738 eV per atom, from double hcp Pr (space group P6_3/mmc), hcp Ru (space group P6_3/mmc) and black P (space group Cmce; measured enthalpies usually start from red P or else from white P, which lies higher).", "Magnetism: no moments survive from a start with parallel spins. Pr's 4f moment is left out, since its 4f electrons are held in the core.", "Band gap (SCAN): none, so it is a metal. The density of states at the Fermi level, averaged over about 0.1 eV, is 0.24 per eV per atom."]}, "run_times": {"this_calculation": ["The learned potential PET-OMat, first guess at the structure, which DFT may not use (17 atoms): 8 s on 4 vCPUs (AMD EPYC).", "VASP, SCAN single point, 2 runs (17 atoms): 2.8 min (3×3×3 k-mesh, spin-polarised, light settings) and 3.8 min (6×6×6 k-mesh) on 4 vCPUs (AMD EPYC).", "The learned potential PET-OMat, finite-difference Hessian to precondition DFT's relaxation (17 atoms): 19 s on 4 vCPUs (AMD EPYC).", "VASP, SCAN relaxation (17 atoms, 5×5×5 k-mesh, 3 steps): 2.9 min on 16 vCPUs (Intel Xeon).", "VASP, SCAN single point with band energies (17 atoms, 6×6×6 k-mesh, bands at 35 k-points): 5.0 min on 16 vCPUs (AMD EPYC).", "Together these used 2.6 vCPU-hours."]}}